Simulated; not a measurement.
{"formula": "Zn2TiO4", "space_group": "Fd-3m", "property": "relaxed structure and formation energy", "method": {"name": "r²SCAN", "program": "dft", "known_error": "On oxides and halides in our tests, it missed measured formation enthalpies by 0.07 eV per atom and volumes by 1% on average. Its competing phases and elements may have used one too. Put on one zero, their energies agreed within 0.13 meV per atom in nine of ten, but about one magnetic run in fifty ended in another state."}, "notes": ["A learned potential took the relaxation's first steps, and DFT finished it. No distortion of lower symmetry was looked for, except any that an order of spins or orbitals brings, so the crystal may be unstable against one.", "The hull is built from a list of measured and predicted phases of these elements, in the same method. Most of those were relaxed by a learned potential and then loosely by DFT, which in a few left the potential's cell as it was.", "In our tests the cohesive energies of 22 transition metals missed by 0.4 eV per atom on average, and a compound carries its elements' errors in proportion.", "The formation energy is relative to hcp Zn, ω-Ti (lower in r²SCAN than its usual form) and O₂ molecules.", "In a wide-gap oxide of Ti, V, Nb, Ta, Mo or W, the gap in r²SCAN is typically 0 to 15% below the measured edge of absorption, by our tests."], "structure": {"origin_choice": 2, "cell": {"a": 8.436}, "sites": [["Zn", "16c", 0, 0, 0], ["Ti", "8b", 0.375, 0.375, 0.375], ["O", "32e", 0.2491, 0.2491, 0.2491]], "relaxed_in": "r²SCAN", "before_relaxation": {"source": "a calculated one from the Open Quantum Materials Database", "space_group": "Fd-3m", "origin_choice": 2, "cell": {"a": 8.48}, "sites": [["Zn", "16c", 0, 0, 0], ["Ti", "8b", 0.375, 0.375, 0.375], ["O", "32e", 0.2485, 0.2485, 0.2485]]}}, "values": {"formation_energy_eV_per_atom": -2.319, "energy_above_hull_meV_per_atom": 52, "cohesive_energy_eV_per_atom": 5.03, "band_gap_eV": 3.82, "gap_is_direct": false, "least_direct_gap_eV": 4.01, "density_g_per_cm3": 5.37, "volume_Å3_per_atom": 10.72, "magnetic_order": "none", "dimensions_of_bonding": 3, "is_polar": false, "nearest_neighbours_Å": {"Ti–O": 1.84, "Zn–O": 2.1}, "neighbours": {"Zn": "6 O at 2.10 Å [ZnO₆ octahedron]", "Ti": "4 O at 1.84 Å [TiO₄ tetrahedron]", "O": "1 Ti at 1.84 Å and 3 Zn at 2.10 Å"}, "shortest_distances_of_other_pairs_Å": {"Zn–Zn": 2.98, "Zn–Ti": 3.5, "Ti–Ti": 3.65}, "lowest_mixture_of_other_formulas": [{"formula": "Zn2Ti3O8", "space_group": "P4_332", "share_of_atoms": 0.619, "formation_energy_eV_per_atom": -2.822, "structure_is_from": "the Materials Project"}, {"formula": "ZnO", "space_group": "P6_3mc", "share_of_atoms": 0.381, "formation_energy_eV_per_atom": -1.636, "structure_is_from": "the Materials Project"}], "energy_above_that_mixture_meV_per_atom": 52}, "measured": ["Measured: density 5.12 g/cm³ (spinel).", "Measured: density 5.33 g/cm³ (spinel, X-ray density).", "Measured: formation enthalpy -1652.1 kJ/mol, or -2.4461 eV/atom (spinel, 298.15 K).", "Measured: formation enthalpy -1650 kJ/mol (298 K).", "Measured: formation enthalpy -2.443 eV/atom (298 K, experimental value quoted from Kubaschewski's tables).", "Measured: optical gap 3.44 eV (cubic inverse spinel, direct Tauc plot, phase assigned within multiphase powder, diffuse reflectance Tauc plot).", "Measured: optical gap 3.56 eV (cubic inverse spinel, direct Tauc plot, phase assigned within multiphase powder, diffuse reflectance Tauc plot).", "Measured on TiZn2O4 (P4322): volume 10.81 Å³/atom (diffraction)."], "notes_on_the_results": {"notes": ["Through its 6 O, Zn shares edges with 6 Zn, and corners with 6 Ti. Through its 4 O, Ti shares corners with 12 Zn.", "Another structure of this formula, a measured one (COD 1544334) in space group P4_322, lies 39 meV per atom below the crystal. That structure has a formation energy of −2.358 eV per atom and 10.8 Å³ per atom, and is listed with 28 atoms in its primitive cell. On its own mesh of k-points, that structure's gap is 2.8 eV in r²SCAN.", "No moments survive from a start with parallel spins.", "The band gap is indirect, from Γ to a point near k = (1, 0.26, 0.23). The least direct gap lies at Γ. Here k is in the reciprocal axes of the conventional cell."]}, "run_times": {"relaxation_and_ground_state": ["The learned potential PET-MAD, first guess at the structure, which DFT may not use (14 atoms): 17 s on 4 vCPUs (Intel Xeon).", "r²SCAN single point, 2 runs (14 atoms): 7 s (7×7×7 k-mesh) and 10 s (4×4×4 k-mesh, spin-polarised) on 4 vCPUs (AMD EPYC).", "r²SCAN relaxation (14 atoms, 4×4×4 k-mesh, 4 steps): 8 s on 4 vCPUs (AMD EPYC).", "r²SCAN single point with band energies, 4 runs (14 atoms, 4×4×4 k-mesh): from 7 s (bands at 15 k-points) to 13 s (bands at 33 k-points) on 4 vCPUs (AMD EPYC), summing to 36 s.", "Together these used 5.2 vCPU-minutes."]}}